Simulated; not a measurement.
{"formula": "LiSbF6", "space_group": "R-3", "property": "point defect", "of": {"defect": "Li vacancy"}, "method": {"name": "r²SCAN supercell at one k-point, searched from several starting structures in PBEsol, corrected for its size, and set against HSE06's band edges", "program": "VASP 6.6.1, with our DFT code for the band edges and the permittivity, and pydefect 0.10.1 for the correction", "known_error": "This sort of defect wasn't checked systematically, but donors' levels deeper than 0.1 eV were 0.4 eV from measured ones on average, and anion vacancies' 0.6 eV, and localised holes were up to 0.8 eV too deep; formation energies were 0.5 eV off for Schottky and Frenkel pairs, nearly all in halides, and a like calculation of neutral oxygen vacancies was 0.8 eV off."}, "notes": ["Charges from +3 to −1 were calculated, in a supercell of 64 atoms whose images lie 10.2 Å apart. There, at one mean-value k-point, away from Γ, VASP relaxed 18 defect structures with PBEsol, and then, with r²SCAN, the best at each charge that the defect held. A relaxation stops, often at its first step in the second functional, once it is predicted to gain under 4 meV more in the first or 8 meV in the second, and that gain is counted. One that runs out of steps may have up to 50 meV left. The size correction (after Kumagai and Oba) uses a static permittivity of 4.7 to 5.2 by axis.", "The remaining notes are on the crystal's structure and ground state.", "The gap of a halide in r²SCAN is typically 25 to 35% too narrow, by our tests."], "caution": "Some of these results are doubtful; see the notes after them.", "values": {"host_band_gap_eV": 7.76, "stable_charges": [0, -1], "further_charges_may_be_stable": true, "transition_levels": [{"charges": "0/-1", "above_valence_band_eV": 2.87, "below_conduction_band_eV": 4.9, "kind": "hole localised at the defect"}], "formation_energy_with_fermi_level_at_valence_band_top_eV": {"+1": 1.7, "0": 1.13, "-1": 4.0}, "formation_energy_with_fermi_level_in_mid_gap_eV": 0.12, "growth_for_these_energies": {"favours_the_defect": "most", "chemical_potentials_from_elements_at_0_K_eV": {"Li": -6.46}, "in_equilibrium_with": ["F₂ gas at 1000 K and 1 bar", "solid SbF₅ (structure by analogy)"]}, "opposite_growth": {"chemical_potentials_from_elements_at_0_K_eV": {"Li": -3.53}, "in_equilibrium_with": ["solid LiF from the Materials Project", "solid LiSbF₄ from the Materials Project"], "adds_to_formation_energy_eV": 2.93}, "unpaired_electrons": {"0": 1, "-1": 0}, "capture_of_a_carrier": {"charge_before": 0, "captures": "electron", "zero_phonon_line_eV": 4.9, "relaxation_energy_eV": 2.21, "mean_phonon_energy_meV": 45, "huang_rhys_factor": 48.8, "classical_barrier_to_nonradiative_capture_eV": 0.81, "emission_peak_if_radiative_eV": 2.68, "emission_width_at_300_K_eV": 0.89}}, "structure": {"cell": {"a": 5.09, "c": 13.609}, "sites": [["Li", "3a", 0, 0, 0], ["Sb", "3b", 0, 0, 0.5], ["F", "18f", 0.0113, 0.3856, 0.2471]], "relaxed_in": "r²SCAN", "starting_structure": "a calculated one from the Materials Project"}, "ground_state": {"method": "r²SCAN", "program": "our DFT code", "energy_above_hull_meV_per_atom": 0, "magnetic_order": "none"}, "notes_on_the_results": {"notes": ["Aligned by the mean electrostatic potential, HSE06's valence-band top lies 1.16 eV below r²SCAN's, and its conduction-band bottom 0.48 eV above r²SCAN's, whose gap is 6.12 eV with the supercell's settings. These values leave out spin–orbit coupling, which hardly changes the ground state's gap. Unless it is said below, a deep level stays put while those edges move, so its depth changes by that edge's shift.", "At the level (0/−1) the hole is localised on a single F (one with 1 Sb neighbour). Its energy is taken from the orbital that it empties, in the distorted cell with that orbital filled, since r²SCAN would spread it out, and moves with the valence-band top from r²SCAN to HSE06. It isn't known whether the defect can turn positive, since no starting structure put a second hole into the first one's distortion.", "At a charge of −1, its 6 nearest F (at first 2.01 Å away) move about 0.05 Å outwards. At a charge of 0 the defect has the localised hole. 92% of its orbital is on one F. The F's bond to Sb, of 1.86 Å, lengthens by 0.28 Å.", "At a charge of 0 the defect can capture an electron from the conduction-band bottom, which frees 4.90 eV. The atoms then move, by 3.9 amu^½ Å in mass-weighted distance, and give 2.21 eV to phonons, so the emission peaks at 2.68 eV. Of that relaxation, 0.59 eV is the correction for the cell's size, mostly for the ions' polarisation beyond it. The motion and its forces are only those within the cell. By the forces that set off that motion, the phonons' mean energy is 45 meV, and so the Huang–Rhys factor is 49. That makes the band 0.75 eV wide at half its height in the cold, and 0.89 eV at 300 K. The two states' parabolas cross 0.81 eV up, which is the classical barrier to capture without light. Any error in HSE06's gap passes into these energies. Stiff modes rule the phonons' mean energy, so the Huang–Rhys factor is a lower bound. The electron is taken from its band's edge, though by this method it first traps itself in this crystal, by 1.34 eV, which would lower the zero-phonon line by as much. In our tests in GaN, this method's emission peaks were 0.15 to 0.9 eV too low.", "By this method a hole also traps itself in the perfect crystal, by 1.75 eV, so no more than the rest of its depth binds it to the defect.", "F₂ is taken as no richer than at 1000 K and 1 bar, and all else is at 0 K. With the Fermi level less than 3.76 eV below the conduction-band bottom its energy is below zero, so it would form until it had pushed the Fermi level back.", "HSE06 often makes so wide a gap too narrow, by a few tenths of an eV or, in the widest, by over 2 eV, so levels may lie further from one edge or both than is given, and one just inside the true gap may be missed. The edges' error also passes into the formation energies of charged states, and of those with a shallow or localised carrier.", "The remaining notes are on the crystal's structure and ground state.", "Learned potentials relaxed some other structures of this formula and put them higher, and DFT didn't calculate them, so one may still be lower."]}, "run_times": {"this_property": ["Our DFT code, r²SCAN single point (8 atoms, 98 k-points): 5 s on 4 vCPUs (AMD EPYC).", "Our DFT code, HSE06 single point with band energies (8 atoms, 4×4×4 k-mesh, bands at 1 k-point): 11 s on 16 vCPUs (AMD EPYC).", "Our DFT code, r²SCAN single point with band energies (8 atoms, 6×6×6 k-mesh, bands at 4 k-points): 4 s on 4 vCPUs (AMD EPYC).", "Our DFT code, r²SCAN DFPT Γ-point phonons, permittivity and Born charges with their ground state (8 atoms, 98 k-points, further k-points of its own for the field's response): 11 s on 16 vCPUs (AMD EPYC).", "pydefect, finite-size charge corrections, 27 runs: 2 to 4 s each on 4 vCPUs (AMD EPYC), summing to 60 s.", "Its runs, timed or not, include those on the perfect crystal, and any on an element, but not those behind its hull of competing phases."]}}